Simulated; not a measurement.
{"formula": "Sr8InSn2", "space_group": "C2/m", "property": "plasma frequency and Fermi velocity", "method": {"name": "r²SCAN", "program": "The DFT code and BoltzTraP2 26.3.1", "known_error": "In our tests on 28 metals, its plasma frequencies missed the measured ones by 13% in the median and were mostly too high, most of all in the magnets Fe and FeSn, at 1.7 and 2.6 times the measured."}, "notes": ["BoltzTraP2 interpolated the bands from 1016 irreducible k-points. The sums over the Fermi surface are at 300 K, without spin–orbit coupling. The plasma frequency is Drude's, unscreened. All electrons are taken to have one mean free path λ, which isn't calculated. Correlations that make electrons heavier are left out.", "These are the figures of the magnetic order that is given, and can change much with that order."], "caution": "The crystal's structure or ground state is in some doubt; see the notes after the results.", "structure": {"cell": {"a": 21.107, "b": 5.64, "c": 7.897, "beta": 104.12}, "sites": [["Sr", "4i", 0.0926, 0, 0.4447], ["Sr", "4i", 0.1626, 0, 0.9616], ["Sr", "4i", 0.2905, 0, 0.6882], ["Sr", "4i", 0.4646, 0, 0.2075], ["In", "2a", 0, 0, 0], ["Sn", "4i", 0.3078, 0, 0.2771]], "relaxed_in": "r²SCAN", "starting_structure": "a calculated one from the Alexandria database"}, "values": {"plasma_frequency_eV": 1.53, "rms_fermi_velocity_1e5_m_per_s": 3.15, "resistivity_times_mean_free_path_1e-16_ohm_m2": 72.9, "lowest_plasma_frequency_eV": 1.06, "highest_plasma_frequency_eV": 1.76, "resistivity_times_mean_free_path_along_best_axis_1e-16_ohm_m2": 59.2, "resistivity_times_mean_free_path_along_worst_axis_1e-16_ohm_m2": 129, "spin_polarisation_of_current_percent": 44}, "ground_state": {"method": "r²SCAN", "program": "dft", "energy_above_hull_meV_per_atom": 60, "magnetic_order": "ferromagnetic", "kind_of_order_is_decided_in_this_method": false}, "notes_on_the_results": {"notes": ["The plasma frequency is 1.76 eV at 4° from c, 1.67 along b and 1.06 at 4° from the normal to the bc plane, with a root mean square of 1.53.", "The resistivity times λ is 59.2 × 10⁻¹⁶ Ω m² at 6° from the normal to the ab plane, 60.4 along b and 129 at 6° from a, with a harmonic mean of 72.9.", "The mean plasma frequency is 1.30 eV for the majority spin and 0.81 eV for the minority spin, which add in squares. In these sums the two spins have 0.31 and 0.06 states per eV and atom, with root-mean-square velocities of 2.92 and 4.15 × 10⁵ m/s. With one relaxation time, the current's spin polarisation is 44%, in favour of the majority spin.", "The remaining notes are on the crystal's structure and ground state.", "The magnetic order is undecided, since the lowest states are too close to rank with confidence. DFT often gives a metal weak moments that the real one lacks, so this one's may not be real."]}, "run_times": {"this_property": ["r²SCAN single point with band energies, 7 runs (11 atoms, 200 k-points, spin-polarised): from 27 s (bands at 57 k-points) to 2.5 min (bands at 320 k-points) on 16 vCPUs, summing to 8.6 min.", "BoltzTraP2, band interpolation and Boltzmann transport, 4 runs (11 atoms, 11 bands): from 2 s (57 irreducible k-points) to 6 s (1,016 irreducible k-points) on 4 vCPUs (AMD EPYC), summing to 14 s.", "Together these used 2.3 vCPU-hours."]}}